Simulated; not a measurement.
{"material": "amorphous Ge₈S₅₆Se₃₆", "nominal_atomic_percent": {"Ge": 8.0, "S": 56.0, "Se": 36.0}, "how_its_cells_were_made": "A learned potential (a NEP) cooled 6 melts of about 100 atoms (starting temperature 1200 K) at 0.7 K/ps, under 0.3 GPa, and another, PET-MAD, annealed them. VASP, in r²SCAN+rVV10 without spin, then relaxed each glass's atoms and volume at 0 K. The melts were cooled under a load, which was chosen to bring six trial glasses near their measured densities. So fast a quench leaves more disorder than a real glass has, and the composition may really crystallise or unmix.", "cell": "Number 4 of 6. One cell's values scatter about the glass's.", "atoms_in_the_cell": {"Ge": 8, "S": 56, "Se": 36}, "structure": {"method": "A learned potential's quench, last relaxed in r²SCAN+rVV10 by our DFT code.", "cubic_cell_side_angstrom": 14.143, "positions_angstrom": {"Ge": [[6.76, 6.45, 1.77], [12.12, 6.31, 12.15], [12.11, 7.74, 9.07], [4.0, 8.0, 3.13], [11.92, 13.96, 10.83], [6.88, 9.37, 3.71], [12.45, 11.28, 4.02], [11.73, 8.33, 5.93]], "S": [[12.98, 9.12, 7.58], [11.17, 2.11, 0.75], [11.9, 13.15, 12.98], [5.19, 9.68, 2.29], [6.67, 11.16, 12.15], [7.78, 1.41, 9.14], [6.86, 0.41, 13.22], [5.84, 13.4, 6.46], [11.28, 4.63, 10.95], [3.95, 4.09, 5.09], [7.64, 13.96, 5.65], [7.75, 4.4, 1.77], [10.6, 7.8, 12.9], [8.93, 10.78, 1.37], [11.15, 12.2, 5.6], [12.17, 6.14, 5.95], [12.58, 9.05, 4.02], [7.24, 7.78, 0.02], [10.25, 6.92, 0.61], [13.78, 2.85, 4.03], [1.3, 7.23, 1.34], [5.13, 8.28, 9.05], [4.48, 7.74, 5.32], [7.85, 7.37, 3.51], [11.65, 5.8, 7.93], [13.53, 7.34, 10.76], [3.36, 7.91, 9.97], [7.62, 6.18, 8.69], [9.54, 8.73, 6.4], [0.38, 12.04, 4.42], [13.55, 10.99, 10.36], [6.22, 3.26, 1.03], [1.82, 8.5, 2.84], [9.38, 13.22, 10.92], [9.53, 0.51, 8.48], [7.15, 10.99, 10.02], [2.56, 11.76, 0.9], [7.31, 2.74, 7.66], [0.32, 13.57, 3.02], [9.78, 9.98, 8.0], [8.24, 13.71, 0.21], [2.51, 0.52, 9.11], [6.86, 1.4, 4.57], [12.48, 12.38, 9.29], [10.44, 2.74, 3.88], [12.01, 11.81, 1.87], [7.78, 6.22, 10.72], [10.34, 2.02, 13.06], [4.49, 4.76, 8.42], [13.07, 5.42, 13.97], [4.32, 14.01, 9.82], [10.86, 10.16, 1.39], [2.96, 3.99, 13.08], [14.05, 0.72, 11.12], [1.96, 8.03, 8.46], [10.46, 1.54, 5.51]], "Se": [[13.84, 2.48, 12.43], [14.0, 9.89, 13.79], [1.15, 11.8, 13.35], [2.88, 2.2, 0.18], [2.32, 13.56, 2.14], [9.81, 12.44, 12.87], [8.31, 11.23, 3.44], [1.76, 13.5, 7.35], [5.58, 0.35, 3.14], [0.47, 1.94, 0.39], [5.81, 5.71, 11.71], [12.16, 0.07, 5.73], [3.75, 3.11, 7.01], [5.47, 7.72, 12.88], [1.07, 4.35, 3.03], [12.33, 6.9, 1.33], [1.57, 11.23, 9.96], [2.1, 5.36, 4.82], [3.92, 13.45, 11.93], [4.46, 5.97, 2.0], [9.58, 3.95, 12.22], [6.77, 2.68, 13.09], [4.78, 12.73, 4.67], [10.04, 8.73, 9.81], [4.54, 11.15, 12.24], [1.53, 8.25, 13.52], [2.06, 10.17, 7.9], [5.32, 10.55, 9.02], [9.53, 1.54, 2.24], [4.83, 3.28, 9.97], [2.31, 0.75, 5.56], [2.67, 3.24, 11.02], [11.21, 1.59, 9.36], [8.73, 4.44, 7.9], [5.79, 9.45, 5.82], [0.52, 2.38, 5.92]]}}, "density": {"method": "The volume that VASP's r²SCAN+rVV10 gave after the learned potential's quench.", "known_error": "It was about 4% under the measured density in 32 chalcogenide glasses and films.", "g_per_cm3": 3.06}, "thermal_conductivity": {"method": "Calculated by the harmonic theory of Allen and Feldman, in r²SCAN+rVV10 without spin, by our plane-wave PAW DFT code. That relaxed the cell's atoms again at its volume, to 0.003 eV/Å, and found its force constants by perturbation theory, at 300 eV and Γ. They were interpolated to 4×4×4 wavevectors, with the long-ranged forces of the Born charges. A mode's diffusivity sums its couplings to the others by the heat flux, and we gave that sum's delta function a Gaussian's standard deviation of 0.52 meV, which is four spacings of the lower half of the modes. The modes have Bose–Einstein statistics, and the structure is frozen at every temperature. Anharmonicity, the long free paths of sound waves, any electrons' heat and a film's interfaces are left out.", "known_error": "It usually reads low, and it failed its check on changes. For about 35 chalcogenide glasses and films at room temperature, it gave a median of about 0.75 of the measured value, and 0.6 to 1.15 for eight in ten. Most bulk selenides read about 0.7, as did Ge₂Sb₂Te₅, the best-measured film, while one laboratory's films and two Te-rich glasses mostly read high. It followed the changes among bulk Ge–Ga–Se glasses, but among like tellurides it did worse than assuming none. Other temperatures are unchecked, and many such glasses soften or crystallise below 600 K.", "at_300_k_w_per_m_k": 0.137, "along_x_y_and_z_at_300_k_w_per_m_k": [0.134, 0.131, 0.146], "by_temperature_w_per_m_k": {"100 K": 0.124, "150 K": 0.131, "200 K": 0.134, "250 K": 0.136, "300 K": 0.137, "400 K": 0.138, "500 K": 0.139, "600 K": 0.139}}, "dielectric_response": {"method": "Perturbation theory in r²SCAN+rVV10 by our DFT code, on one shifted k-point, with the ions' part from the harmonic modes at Γ. One soft mode can dominate that part in a cell.", "known_error": "These weren't checked against measurements, and defect levels in a quenched cell's gap can inflate them. In 99 chalcogenide cells the electronic constant was a median 6% above that of a method in VASP, and the static one 9%.", "electronic_dielectric_constant": 5.52, "static_dielectric_constant": 6.67, "mean_born_charges_e": {"Ge": 2.49, "S": -0.42, "Se": 0.1}}, "run_times": ["r²SCAN+rVV10 relaxation, perturbation theory with a field and Allen–Feldman sums in our DFT code (100 atoms): 868 s on 16 vCPUs (AMD EPYC)."]}